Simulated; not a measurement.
{"formula": "Ca3Cu2O5", "space_group": "Immm", "property": "effective masses", "method": {"name": "r²SCAN without spin–orbit coupling or phonons, as the bare bands' conductivity masses, averaged over each edge's carriers at 300 K", "program": "The DFT code and BoltzTraP2 26.3.1", "known_error": "We have no test on magnets or on bands as narrow as its electrons', whose masses depend strongly on the functional, and whose real carriers often hop as small polarons."}, "notes": ["A carrier's mass is the harmonic mean over directions.", "The distance to the next band is the least at one k-point, among the states within 0.1 eV of the edge.", "The moments are held in their order, which a real crystal may have lost at 300 K. Another order, even of nearly the same energy, can halve or double a heavy mass.", "The remaining notes are on the crystal's structure and ground state.", "r²SCAN can choose the wrong magnetic order, or give one to a crystal that really has none."], "caution": "Some of these results are doubtful; see the notes after them.", "values": {"electron_mass_mₑ": 4.0, "electron_masses_by_direction_mₑ": {"along b": 1.8, "along c": 8.6, "along a": 18}, "electron_density_of_states_mass_mₑ": 7.8, "effective_density_of_conduction_states_at_300_K_per_cm3": 5.4e+20, "distance_to_the_next_conduction_band_of_its_spin_eV": 0.87, "hole_mass_mₑ": 1.1, "hole_masses_by_direction_mₑ": {"along b": 0.4, "along c": 3.5, "along a": 40}, "hole_density_of_states_mass_mₑ": 5.8, "effective_density_of_valence_states_at_300_K_per_cm3": 3.5e+20, "distance_to_the_next_valence_band_of_its_spin_eV": 0.0}, "structure": {"cell": {"a": 3.215, "b": 3.803, "c": 19.792}, "sites": [["Ca", "2a", 0, 0, 0], ["Ca", "4i", 0, 0, 0.1879], ["Cu", "4i", 0, 0, 0.4024], ["O", "2c", 0.5, 0.5, 0], ["O", "4i", 0, 0, 0.3046], ["O", "4j", 0.5, 0, 0.0962]], "relaxed_in": "r²SCAN", "starting_structure": "a calculated one, made by putting other elements into a structure from the Materials Project or the Crystallography Open Database and relaxing it with the learned potential PET-OMat"}, "ground_state": {"method": "r²SCAN", "program": "dft", "energy_above_hull_meV_per_atom": 4, "magnetic_order": "antiferromagnetic"}, "notes_on_the_results": {"notes": ["The gap of these bands, 0.96 eV, is well under HSE06's, 3.05, but HSE06 can overstate the gaps of such compounds, so either may be the nearer.", "The magnetic cell is twice as large as the crystal's primitive cell. That folds the bands, so the next band can be the same one, brought from another wavevector.", "The remaining notes are on the crystal's structure and ground state.", "Without a U, the gap in r²SCAN of a compound with moments on an open d shell can be several times too narrow."]}, "run_times": {"this_property": ["r²SCAN single point with band energies, 6 runs (20 atoms, 160 k-points, spin-polarised): from 32 s (bands at 2 k-points) to 87 s (bands at 287 k-points) on 16 vCPUs (AMD EPYC), summing to 6.3 min.", "BoltzTraP2, band interpolation and Boltzmann transport (20 atoms, 8 bands, 599 irreducible k-points): 10 s on 4 vCPUs (AMD EPYC).", "Together these used 1.7 vCPU-hours."]}}